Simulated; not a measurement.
{"formula": "Ca2YBiO6", "space_group": "R3", "property": "piezoelectric response", "method": {"name": "r²SCAN, from the Berry phases and stresses of strained cells, the Born charges and the vibrations at Γ, at 0 K", "program": "dft", "known_error": "In our tests of r²SCAN on three crystals like wurtzite, d₃₃ was 2 to 20% from the measured one, and a soft crystal's coefficients, or those whose electrons' and atoms' parts largely cancel, can be much further off."}, "notes": ["The coefficients are the independent ones of one domain, in Voigt's notation, with x along a and y in the plane of a and b. e is for a held strain, and d for a free crystal. Both change sign in the inverted crystal.", "The values leave out spin–orbit coupling.", "The remaining notes are on the crystal's structure and ground state.", "The gap in r²SCAN is typically 20 to 30% too narrow, by our tests."], "values": {"largest_longitudinal_e_C_per_m2": 0.81, "largest_longitudinal_d_pC_per_N": 7.0, "largest_shear_d_pC_per_N": 6.7, "size_of_hydrostatic_d_pC_per_N": 3.0, "largest_longitudinal_g_mV_m_per_N": 50.9, "largest_thickness_coupling_k2_percent": 2.9, "largest_shear_thickness_coupling_k2_percent": 2.2, "largest_clamped_film_e31f_C_per_m2": 0.51, "largest_harvesting_figure_GPa": 1.9, "e_C_per_m2": {"e11": -0.06, "e14": 0.02, "e15": 0.37, "e22": 0.05, "e31": -0.08, "e33": 0.81}, "d_pC_per_N": {"d11": -0.2, "d14": 0.4, "d15": 5.3, "d22": 0.3, "d31": -2.0, "d33": 7.0}, "elastic_constants_GPa": {"C11": 231, "C12": 106, "C13": 85.7, "C33": 165, "C44": 68.8, "C14": -1.9, "C15": -6.0}}, "structure": {"cell": {"a": 5.77, "c": 14.835}, "sites": [["Ca", "3a", 0, 0, 0], ["Ca", "3a", 0, 0, 0.4981], ["Y", "3a", 0, 0, 0.2212], ["Bi", "3a", 0, 0, 0.7152], ["O", "9b", 0.0594, 0.3415, 0.7849], ["O", "9b", 0.0678, 0.7001, 0.2893]], "relaxed_in": "r²SCAN", "starting_structure": "a calculated one from the Alexandria database"}, "ground_state": {"method": "r²SCAN", "program": "dft", "energy_above_hull_meV_per_atom": 0, "magnetic_order": "none"}, "notes_on_the_results": {"notes": ["The longitudinal e is largest in size along c, at +0.81 C/m². Of that, +0.12 comes from the electrons with the atoms held, and +0.69 from the atoms' shifts, to which the vibration at 203 cm⁻¹ (80% Ca and 11% Y, by kinetic energy) gives +0.51.", "A plate's most nearly longitudinal thickness vibration has a coupling k² of up to 2.9%, with the plate's normal along c. Along it, the static permittivity with the cell held is 15.0, and the stiffness against stretching is 165 GPa. A shear thickness vibration's k² is up to 2.2%, with the normal along (x, y, z) = (0.76, 0.21, 0.62). Its motion is along (x, y, z) = (−0.55, −0.14, 0.82), with an e of 0.39 C/m² in size and a stiffness at zero field of 57.1 GPa. The static permittivity along that normal is 13.7.", "In a film that its substrate holds in the plane, the transverse coefficient e₃₁,f, which is the charge on its faces for a stretch in the plane, is up to 0.51 C/m² in size, with the film's normal along (x, y, z) = (−0.10, 0.00, 1.00). With that normal, e₃₁,f is −0.51 C/m² for a stretch along (x, y, z) = (−0.25, 0.97, −0.02), against −0.49 for one across that. Of the −0.51, −0.14 comes from the electrons with the atoms held, and −0.37 from the atoms' shifts, to which the vibration at 203 cm⁻¹ (80% Ca and 11% Y, by kinetic energy) gives −0.35. The harvesting figure e₃₁,f²/ε is up to 1.9 GPa, with the normal along (x, y, z) = (−0.10, 0.00, 0.99), where the film's relative permittivity is 15.4.", "In size, the largest longitudinal d is 7.0 pC/N, along c. The largest voltage coefficient g of a plate with electrodes on its faces, which is d over the free crystal's permittivity, both along its normal, is 50.9 mV m/N, along c. The largest shear coefficient of any cut is 6.7 pC/N in size, with the field along (x, y, z) = (0.72, 0.23, 0.65), and the shear in a plane that contains the field. The hydrostatic coefficient, which is the polarisation that an equal pressure on all sides gives, is 3.0 pC/N in size. For a field along the polar axis, in whichever sense gives the larger result, the least of the three principal strain coefficients is −2.0 pC/N."]}, "run_times": {"this_property": ["r²SCAN DFPT Γ-point phonons, permittivity and Born charges with their ground state (10 atoms, 5×5×5 k-mesh, further k-points of its own for the field's response): 24 s on 16 vCPUs (AMD EPYC).", "r²SCAN single point with Berry-phase polarisation, 5 runs (10 atoms, 5×5×5 k-mesh): 9 to 15 s each on 4 vCPUs (AMD EPYC), summing to 67 s.", "Together these used 11 vCPU-minutes."]}}